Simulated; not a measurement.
{"formula": "In2SiTe6", "space_group": "C2/c", "property": "infrared spectrum", "method": {"name": "r²SCAN+rVV10, from the harmonic vibrations at Γ and the Born charges, with the response to a field in r²SCAN", "program": "dft", "known_error": "In our tests of r²SCAN on 200 measured infrared and Raman lines of 41 crystals, half of the frequencies were within 1.6% and nine in ten within 7%, soft ones worst, but no intensity was compared with a measurement."}, "notes": ["By symmetry, the optical modes are 13Ag + 14Bg, seen in Raman spectra alone; and 12Au + 12Bu, seen in infrared spectra alone.", "Only a few kinds of bond are examined in naming a mode's motion, so it may also stretch others.", "The lines are at their harmonic, transverse frequencies. Stability away from Γ wasn't calculated. Intensities are areas, averaged over directions and for a mole of the formula as it's written. A relative one has the largest as 100, and is null where symmetry forbids the line. Brackets give the direction of the field that is absorbed. Only the main shares of the kinetic energy are given.", "The values leave out spin–orbit coupling.", "The remaining notes are on the crystal's structure and ground state.", "Without spin–orbit coupling, a narrow gap in r²SCAN+rVV10 of a compound of Sb, Te, Hg or Tl can be too wide as well as too narrow."], "caution": "Some of these results are doubtful; see the notes after them.", "structure": {"cell": {"a": 14.443, "b": 13.698, "c": 7.858, "beta": 119.9}, "sites": [["In", "8f", 0.2024, 0.1084, 0.4513], ["Si", "4e", 0, 0.356, 0.25], ["Te", "8f", 0.0827, 0.0578, 0.6365], ["Te", "8f", 0.1176, 0.4469, 0.5633], ["Te", "8f", 0.1325, 0.2655, 0.1828]], "relaxed_in": "r²SCAN+rVV10", "starting_structure": "a calculated one from the Alexandria database"}, "values": {"infrared_active_lines": 24, "strongest_line_cm-1": 354, "its_intensity_km_per_mol": 366, "total_intensity_km_per_mol": 1691, "highest_polar_longitudinal_frequency_cm-1": 375, "lines": [{"frequency_cm-1": 17, "symmetry": "Bu (⊥ b)", "relative_intensity": 6, "raman_active": false, "kinetic_energy": "Te 64%, In 36%"}, {"frequency_cm-1": 25, "symmetry": "Au (∥ b)", "relative_intensity": 23, "raman_active": false, "kinetic_energy": "In 67%, Te 32%"}, {"frequency_cm-1": 26, "symmetry": "Bu (⊥ b)", "relative_intensity": 14, "raman_active": false, "kinetic_energy": "Te 57%, In 41%"}, {"frequency_cm-1": 35, "symmetry": "Ag", "relative_intensity": null, "raman_active": true, "kinetic_energy": "In 72%, Te 28%"}, {"frequency_cm-1": 35, "symmetry": "Bg", "relative_intensity": null, "raman_active": true, "kinetic_energy": "Te 77%, In 21%"}, {"frequency_cm-1": 38, "symmetry": "Bg", "relative_intensity": null, "raman_active": true, "kinetic_energy": "Te 60%, In 40%"}, {"frequency_cm-1": 38, "symmetry": "Au (∥ b)", "relative_intensity": 0, "raman_active": false, "kinetic_energy": "Te 96%"}, {"frequency_cm-1": 38, "symmetry": "Bu (⊥ b)", "relative_intensity": 0, "raman_active": false, "kinetic_energy": "Te 96%"}, {"frequency_cm-1": 47, "symmetry": "Ag", "relative_intensity": null, "raman_active": true, "kinetic_energy": "Te 89%"}, {"frequency_cm-1": 50, "symmetry": "Bg", "relative_intensity": null, "raman_active": true, "kinetic_energy": "Te 75%, In 22%"}, {"frequency_cm-1": 51, "symmetry": "Au (∥ b)", "relative_intensity": 19, "raman_active": false, "kinetic_energy": "Te 67%, In 33%"}, {"frequency_cm-1": 57, "symmetry": "Au (∥ b)", "relative_intensity": 0, "raman_active": false, "kinetic_energy": "Te 62%, In 37%"}, {"frequency_cm-1": 58, "symmetry": "Ag", "relative_intensity": null, "raman_active": true, "kinetic_energy": "Te 58%, In 40%"}, {"frequency_cm-1": 60, "symmetry": "Bu (⊥ b)", "relative_intensity": 21, "raman_active": false, "kinetic_energy": "Te 71%, In 25%"}, {"frequency_cm-1": 63, "symmetry": "Bu (⊥ b)", "relative_intensity": 21, "raman_active": false, "kinetic_energy": "Te 81%, In 17%"}, {"frequency_cm-1": 64, "symmetry": "Au (∥ b)", "relative_intensity": 6, "raman_active": false, "kinetic_energy": "Te 86%"}, {"frequency_cm-1": 65, "symmetry": "Bg", "relative_intensity": null, "raman_active": true, "kinetic_energy": "Te 64%, In 33%"}, {"frequency_cm-1": 67, "symmetry": "Bg", "relative_intensity": null, "raman_active": true, "kinetic_energy": "Te 73%, In 25%"}, {"frequency_cm-1": 71, "symmetry": "Bg", "relative_intensity": null, "raman_active": true, "kinetic_energy": "Te 68%, In 26%"}, {"frequency_cm-1": 72, "symmetry": "Ag", "relative_intensity": null, "raman_active": true, "kinetic_energy": "Te 88%"}, {"frequency_cm-1": 76, "symmetry": "Ag", "relative_intensity": null, "raman_active": true, "kinetic_energy": "Te 78%, In 21%"}, {"frequency_cm-1": 80, "symmetry": "Bu (⊥ b)", "relative_intensity": 9, "raman_active": false, "kinetic_energy": "Te 95%"}, {"frequency_cm-1": 82, "symmetry": "Au (∥ b)", "relative_intensity": 0, "raman_active": false, "kinetic_energy": "Te 95%"}, {"frequency_cm-1": 84, "symmetry": "Bg", "relative_intensity": null, "raman_active": true, "kinetic_energy": "Te 78%, In 22%"}, {"frequency_cm-1": 85, "symmetry": "Ag", "relative_intensity": null, "raman_active": true, "kinetic_energy": "Te 69%, In 28%"}, {"frequency_cm-1": 94, "symmetry": "Au (∥ b)", "relative_intensity": 0, "raman_active": false, "kinetic_energy": "Te 89%"}, {"frequency_cm-1": 95, "symmetry": "Ag", "relative_intensity": null, "raman_active": true, "kinetic_energy": "Te 92%"}, {"frequency_cm-1": 100, "symmetry": "Bu (⊥ b)", "relative_intensity": 0, "raman_active": false, "kinetic_energy": "Te 92%"}, {"frequency_cm-1": 104, "symmetry": "Bg", "relative_intensity": null, "raman_active": true, "kinetic_energy": "Te 91%"}, {"frequency_cm-1": 117, "symmetry": "Bu (⊥ b)", "relative_intensity": 9, "raman_active": false, "kinetic_energy": "Te 87%"}, {"frequency_cm-1": 118, "symmetry": "Au (∥ b)", "relative_intensity": 0, "raman_active": false, "kinetic_energy": "Te 99%"}, {"frequency_cm-1": 123, "symmetry": "Ag", "relative_intensity": null, "raman_active": true, "kinetic_energy": "Te 98%"}, {"frequency_cm-1": 127, "symmetry": "Bg", "relative_intensity": null, "raman_active": true, "kinetic_energy": "Te 98%"}, {"frequency_cm-1": 147, "symmetry": "Ag", "relative_intensity": null, "raman_active": true, "kinetic_energy": "Te 93%"}, {"frequency_cm-1": 150, "symmetry": "Au (∥ b)", "relative_intensity": 0, "raman_active": false, "kinetic_energy": "Te 95%"}, {"frequency_cm-1": 157, "symmetry": "Bu (⊥ b)", "relative_intensity": 24, "raman_active": false, "kinetic_energy": "In 52%, Te 47%"}, {"frequency_cm-1": 161, "symmetry": "Ag", "relative_intensity": null, "raman_active": true, "kinetic_energy": "Te 55%, In 45%"}, {"frequency_cm-1": 164, "symmetry": "Au (∥ b)", "relative_intensity": 30, "raman_active": false, "kinetic_energy": "Te 50%, In 50%"}, {"frequency_cm-1": 164, "symmetry": "Bg", "relative_intensity": null, "raman_active": true, "kinetic_energy": "Te 54%, In 46%"}, {"frequency_cm-1": 175, "symmetry": "Ag", "relative_intensity": null, "raman_active": true, "kinetic_energy": "Te 99%"}, {"frequency_cm-1": 177, "symmetry": "Bg", "relative_intensity": null, "raman_active": true, "kinetic_energy": "Te 100%"}, {"frequency_cm-1": 186, "symmetry": "Bu (⊥ b)", "relative_intensity": 65, "raman_active": false, "kinetic_energy": "In 61%, Te 39%"}, {"frequency_cm-1": 188, "symmetry": "Au (∥ b)", "relative_intensity": 0, "raman_active": false, "kinetic_energy": "In 59%, Te 41%"}, {"frequency_cm-1": 188, "symmetry": "Bg", "relative_intensity": null, "raman_active": true, "kinetic_energy": "In 58%, Te 42%"}, {"frequency_cm-1": 190, "symmetry": "Ag", "relative_intensity": null, "raman_active": true, "kinetic_energy": "In 59%, Te 41%"}, {"frequency_cm-1": 318, "symmetry": "Au (∥ b)", "relative_intensity": 35, "raman_active": false, "kinetic_energy": "Si 86%", "motion": "stretches Si–Te"}, {"frequency_cm-1": 323, "symmetry": "Ag", "relative_intensity": null, "raman_active": true, "kinetic_energy": "Si 87%", "motion": "stretches Si–Te"}, {"frequency_cm-1": 354, "symmetry": "Bu (⊥ b)", "relative_intensity": 100, "raman_active": false, "kinetic_energy": "Si 90%", "motion": "stretches Si–Te"}, {"frequency_cm-1": 358, "symmetry": "Bg", "relative_intensity": null, "raman_active": true, "kinetic_energy": "Si 90%", "motion": "stretches Si–Te"}, {"frequency_cm-1": 368, "symmetry": "Bg", "relative_intensity": null, "raman_active": true, "kinetic_energy": "Si 89%", "motion": "stretches Si–Te"}, {"frequency_cm-1": 368, "symmetry": "Bu (⊥ b)", "relative_intensity": 76, "raman_active": false, "kinetic_energy": "Si 89%", "motion": "stretches Si–Te"}]}, "ground_state": {"method": "r²SCAN+rVV10", "program": "dft", "energy_above_hull_meV_per_atom": 121, "magnetic_order": "none"}, "notes_on_the_results": {"notes": ["The Born charges, as means over directions and each element's atoms, are 3.43 for In, 2.36 for Si and −1.54 for Te. A line's dipole needn't follow from the mean Born charges, since their principal values run from 2.92 to 4.28 for In, from 1.64 to 3.64 for Si and from −2.37 to −0.36 for Te.", "The lowest vibration at Γ, at 17 cm⁻¹, is too near zero to tell whether the crystal would distort."]}, "run_times": {"this_property": ["r²SCAN+rVV10 finite-difference Γ-point phonons with their ground state, 2 runs (18 atoms): 8.7 min (36 k-points) and 18 min (144 k-points) on 16 vCPUs.", "r²SCAN DFPT permittivity and Born charges with their ground state (18 atoms, 36 k-points, further k-points of its own for the field's response): 15 min on 4 vCPUs (Intel Xeon Platinum 8259CL).", "Together these used 8.1 vCPU-hours."]}}